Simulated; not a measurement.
{"formula": "LaTa(PO4)2(SO4)", "space_group": "Cc", "property": "band gap", "method": {"name": "HSE06, without phonons or spin–orbit coupling, but for the values that name the coupling", "program": "dft"}, "notes": ["The change that spin–orbit coupling makes to the gap is from HSE06 made self-consistent with it.", "Coordinates of k are in the reciprocal axes of the conventional cell."], "caution": "The crystal's structure or ground state is in some doubt; see the notes after the results.", "values": {"band_gap_eV": 4.79, "gap_type": "direct", "valence_top_at": "zone-boundary point k = (1, 0, 0)", "conduction_bottom_at": "zone-boundary point k = (1, 0, 0)", "least_direct_gap_eV": 4.79, "band_gap_with_spin_orbit_eV": 4.74, "least_direct_gap_with_spin_orbit_eV": 4.74}, "structure": {"cell": {"a": 16.023, "b": 9.001, "c": 9.28, "beta": 126.73}, "sites": [["La", "4a", -0.0049, 0.2486, 0.0025], ["Ta", "4a", 0.2204, 0.26, 0.7788], ["P", "4a", 0.1443, 0.4772, 0.4327], ["P", "4a", 0.4701, 0.3444, 0.0876], ["S", "4a", 0.241, 0.0682, 0.1189], ["O", "4a", 0.0643, 0.438, 0.9315], ["O", "4a", 0.0685, 0.2405, 0.6295], ["O", "4a", 0.103, 0.3611, 0.2898], ["O", "4a", 0.1711, 0.1604, 0.1301], ["O", "4a", 0.2174, 0.4113, 0.9232], ["O", "4a", 0.2191, 0.3985, 0.6221], ["O", "4a", 0.218, 0.0929, 0.6235], ["O", "4a", 0.2239, 0.0906, 0.9427], ["O", "4a", 0.3489, 0.0962, 0.2677], ["O", "4a", 0.3718, 0.252, 0.9364], ["O", "4a", 0.4643, 0.5037, 0.5153], ["O", "4a", 0.4729, 0.3467, 0.2514]], "relaxed_in": "r²SCAN", "starting_structure": "a calculated one from the Materials Project"}, "ground_state": {"method": "r²SCAN", "program": "dft", "energy_above_hull_meV_per_atom": 65, "band_gap_eV": 3.65, "band_gap_with_spin_orbit_eV": 3.59, "magnetic_order": "none"}, "notes_on_the_results": {"notes": ["The remaining notes are on the crystal's structure and ground state.", "The crystal's relaxation moved far from the starting structure."], "on_the_method": {"known_error": "In our tests on 35 oxides of early transition metals to which it gave over 4 eV, HSE06's gap was always wider than the measured one, mostly an edge of absorption, by 1.0 eV on average."}}, "run_times": {"this_property": ["HSE06 single point (34 atoms, 2×2×2 k-mesh): 24 s on 16 vCPUs (Intel Xeon).", "HSE06+SOC single point (34 atoms, 2×2×2 k-mesh): 3.5 min on 16 vCPUs (Intel Xeon).", "Together these used 62 vCPU-minutes."]}}